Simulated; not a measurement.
{"formula": "MoRu2Zn", "space_group": "Fm-3m", "property": "Bader charges", "method": {"name": "r²SCAN, with Bader's analysis of the density", "program": "our DFT code", "known_error": "In our tests on over 100 crystals, our DFT code's and VASP's mean charges of an element differed by 0.01 e in the median, and by about 0.3 e at most, in perchlorates, where our DFT code's match a calculation with all the electrons."}, "notes": ["A Bader charge is not an oxidation state: in a salt it's usually smaller, and in an alloy it also counts how the atoms share the space.", "Our own script averages the atoms' charges, and gives any maximum of the density on a bond between two like atoms of a non-metal or metalloid to those atoms.", "Electrons between the atoms, as in an electride, count as an atom's unless the density has a maximum there."], "structure": {"cell": {"a": 6.072}, "sites": [["Mo", "4a", 0, 0, 0], ["Ru", "8c", 0.25, 0.25, 0.25], ["Zn", "4b", 0.5, 0.5, 0.5]], "relaxed_in": "r²SCAN", "starting_structure": "a calculated one from the Alexandria database"}, "values": {"mean_charges_e": {"Mo": 0.85, "Ru": -0.58, "Zn": 0.3}, "mean_basin_volumes_Å3": {"Mo": 13.1, "Ru": 16.1, "Zn": 10.6}}, "ground_state": {"method": "r²SCAN", "program": "our DFT code", "energy_above_hull_meV_per_atom": 0, "magnetic_order": "none"}, "run_times": {"this_property": ["Our DFT code, r²SCAN single point with Bader charges (4 atoms, 16×16×16 k-mesh): 13 s on 4 vCPUs (AMD EPYC)."]}}